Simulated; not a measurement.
{"formula": "Rb4PaF10", "space_group": "C2/m", "property": "refractive index and optical absorption", "method": {"name": "r²SCAN by independent particles, moved to HSE06's gap, without excitons, local fields, phonons or spin–orbit coupling", "program": "dft", "known_error": "We have no test on magnets, and in our tests on 54 other crystals with direct gaps over 1.2 eV, it missed the refractive index measured below the gap by 3% on average."}, "notes": ["In a magnet one shift for all transitions is crude, and those within an ion's own shell, which colour many such crystals, are missing. If p, d or f levels of Pa form a band edge, spin–orbit coupling mixes them, which can brighten a weak or forbidden transition, though not one that parity forbids, and can shrink the spread between polarisations. r²SCAN misplaces the f levels of Pa, so the transitions from or to them are unreliable.", "The onsets share the error of HSE06's gap. We have no test on such magnets, and in our tests on 44 magnetic insulators of 3d metals HSE06 missed the measured gap by 0.7 eV on average.", "Coordinates of k are in the reciprocal axes of the conventional cell.", "The remaining notes are on the crystal's structure and ground state.", "Few compounds of Pa have been made, so a missing competing phase is likelier than usual.", "Where the moments lie on non-metals, the gap in r²SCAN can be far narrower than a hybrid functional's.", "r²SCAN can choose the wrong magnetic order, or give one to a crystal that really has none."], "caution": "Some of these results are doubtful; see the notes after them.", "structure": {"cell": {"a": 13.986, "b": 6.019, "c": 9.731, "beta": 132.99}, "sites": [["Rb", "4i", 0.2211, 0, 0.836], ["Rb", "4i", 0.3911, 0, 0.5899], ["Pa", "2a", 0, 0, 0], ["F", "4h", 0, 0.1665, 0.5], ["F", "8j", 0.0754, 0.2125, 0.9067], ["F", "8j", 0.1615, 0.2098, 0.2396]], "relaxed_in": "r²SCAN", "starting_structure": "a calculated one from the Alexandria database"}, "values": {"refractive_index_at_long_wavelengths": 1.47, "electronic_permittivity": 2.16, "refractive_index_at_589_nm": 1.48, "refractive_index_at_589_nm_by_polarisation": {"at 22° from c": 1.45, "at 21° from a": 1.45, "along b": 1.55}, "birefringence_at_long_wavelengths": 0.078, "birefringence_at_589_nm": 0.094, "abbe_number": 43, "onset_of_direct_absorption_at_1_per_μm_eV": 4.58, "onset_above_band_gap_eV": 0.67, "onset_of_direct_absorption_at_10_per_μm_eV": 5.08, "direct_absorption_at_589_nm_per_μm": 0, "efficiency_of_an_ideal_solar_cell_0.5_μm_thick_by_direct_absorption_percent": 0.0}, "ground_state": {"method": "r²SCAN", "program": "dft", "energy_above_hull_meV_per_atom": 21, "magnetic_order": "ferromagnetic", "kind_of_order_is_decided_in_this_method": false}, "notes_on_the_results": {"notes": ["Every transition is moved up by 1.86 eV, which makes the least direct gap 3.97 eV, as in HSE06. The band gap in HSE06 is 3.91 eV, and without phonons nothing is absorbed between the two.", "The transition across r²SCAN's least direct gap, at a point near k = (0.03, 0.49, −0.5), is forbidden or nearly so: its Kane energy 2|p|²/m is under 0.01 eV. The first transition at that point whose mean Kane energy is 1 eV or more lies 1.15 eV higher.", "Direct absorption that is under 1 per μm, but can still matter in a thick piece, begins at the least direct gap of 3.97 eV.", "Some polarisation reaches 1 per μm at 4.03 eV, but from 5.77 to 7.01 eV none does, and only at 7.09 eV do they all. The first polarisation lies at 23° from c and the last at 59° from a, 83° apart. In between, the strongest absorption falls back to 0.00 per μm, at 6.75 eV.", "Up to 11 eV, the mean ε₂, smoothed by 0.1 eV, has peaks of 2.1 at 5.2 eV, 2.3 at 7.7 eV, 1.7 at 9.1 eV and 1.8 at 10.5 eV.", "A weaker band lies below the main absorption, and the onset at 1 per μm may be either's.", "The remaining notes are on the crystal's structure and ground state.", "The crystal's relaxation began in space group I4/m with 15 atoms in the primitive cell, and didn't keep that symmetry.", "The magnetic order is undecided, since the lowest states are too close to rank with confidence.", "The gap depends on the order: in r²SCAN and on the same k-points, another state, with opposed spins and no net moment, has a gap that is 0.06 eV wider."]}, "run_times": {"this_property": ["HSE06 single point with band energies (15 atoms, 36 k-points, bands at 8 k-points, spin-polarised): 6.0 min on 16 vCPUs (Intel Xeon).", "r²SCAN single point with independent-particle optics, 2 runs (15 atoms, 144 k-points, spin-polarised): 41 s (1 k-point for the optics, 37 empty bands) and 13 min (70 empty bands, k·p interpolation between the k-points) on 16 vCPUs (Intel Xeon).", "Together these used 5.2 vCPU-hours."]}}